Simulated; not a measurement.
{"material": "monolayer WS₂ on Nb(110)", "family": "contacts to monolayer semiconductors", "design": {"channel": "WS2", "contact": "Nb", "face": null}, "system": "monolayer WS₂ on Nb(110)", "channel": "WS₂", "contact": "Nb", "contact_structure": "bcc", "contact_face": "(110)", "method": "One unstrained sheet on a slab of the contact, relaxed in r²SCAN+rVV10 by our DFT code, with 0.1 eV of Gaussian smearing, from a structure that the learned potential PET-MAD had chosen and relaxed. The free sheet's HSE06 band edges, with spin–orbit shifts from r²SCAN in VASP, are placed by the electrostatic potential at the sheet's innermost atoms. The values are the cells' weighted mean.", "check_against_measurements": {"summary": "Against published spectra of 18 monolayers on clean conductors (such as those of Bruix et al.), hole barriers were 0.20 eV off (root mean square, and 0.64 at worst), and the change from one channel to another 0.13 eV off, while three monolayer transistors' electron barriers (Xing et al. and Liu et al.) were 0.16 to 0.63 eV under the calculated ones. The change from one contact to another is much less sure: in those spectra it was 0.23 eV off, no better than predicting no change (0.20), and in devices, mostly of thicker flakes that were calculated as one sheet, it was 0.34 eV off against 0.42, a gain that rests on one laboratory's series, with only 5 of 14 large calculated changes measured at half their size or more. One more measured contact gave no result, as its relaxation didn't settle. A later comparison, with one spectrum each of MoSSe, WSSe, PtTe₂, phosphorene, arsenene and PbI₂ (such as that of Sakano et al.), was worse: their hole barriers were 0.38 eV off (0.73 for phosphorene), and a change of channel 0.41 eV, against 0.73 for predicting none. Beyond those, only the dichalcogenides of Mo and W, PtSe₂, InSe and GaSe were compared. The other properties, the metallic compounds and most of the other contacts weren't.", "properties": {"electron barrier": {"bar": "missed, with an error of 0.23 eV in a change of contact in spectra, against 0.20 for predicting no change, though it met the bar in devices and, over all the spectra, for a change of channel", "least_change_taken_as_resolved": "0.45 eV"}, "hole barrier": {"bar": "missed, with an error of 0.23 eV in a change of contact in spectra, against 0.20 for predicting no change, though it met the bar in devices and, over all the spectra, for a change of channel", "least_change_taken_as_resolved": "0.45 eV"}}, "failed": {"a barrier's change between two contacts, against spectra": "an error in a change of 0.23 eV, against a bar of 0.40 and 0.20 for predicting no change, though it beat that against devices"}}, "limits": "This is an ideal, clean and static contact to an undoped sheet, unlike a metal that is evaporated straight onto one. The free sheet's edges are moved rigidly, which leaves out the contact's screening of the gap and the mixing of their states. Barriers read from transistors can be far lower. Only pure Fe, Co and Ni have spin, and no charge density wave is looked for, though a contact's free top layer can relax into one. The sheet can shift one thin slab's work function by up to about 0.3 eV.", "caution": "Some of these results are doubtful; see the notes after them.", "definitions": "The electron barrier is the sheet's conduction edge less the Fermi level, and the hole barrier the Fermi level less its valence edge. The spacing is between the two facing planes of atoms. The work of separation parts the two without letting either relax.", "free_sheet": {"structure": "2H", "lattice_A": [3.17, 3.17], "ionisation_energy_eV": 5.89, "electron_affinity_eV": 3.823}, "values": {"electron_barrier_eV": 0.803, "hole_barrier_eV": 1.263, "work_function_of_slab_underside_eV": 4.684, "vacuum_level_change_on_adding_sheet_eV": -0.149, "rigid_work_of_separation_J_per_m2": 1.887, "spacing_between_outer_planes_A": 2.043}, "cells": [{"contact_thickness": "4 planes", "contact_strains": [0.0237, -0.0159], "area_A2": 69.6, "weight": 0.5, "values": {"electron_barrier_eV": 0.812, "hole_barrier_eV": 1.254, "work_function_of_slab_underside_eV": 4.688, "vacuum_level_change_on_adding_sheet_eV": -0.144, "rigid_work_of_separation_J_per_m2": 1.869, "spacing_between_outer_planes_A": 2.049}, "largest_force_eV_per_A": 0.017, "structure_from_learned_potential": {"cell_A": [[0.0, 5.49, 0.0], [-12.678, 0.0, 0.0], [0.0, 0.0, 26.289]], "symbols": ["W", "S", "S", "W", "S", "S", "W", "S", "S", "W", "S", "S", "W", "S", "S", "W", "S", "S", "W", "S", "S", "W", "S", "S", "Nb", "Nb", "Nb", "Nb", "Nb", "Nb", "Nb", "Nb", "Nb", "Nb", "Nb", "Nb", "Nb", "Nb", "Nb", "Nb", "Nb", "Nb", "Nb", "Nb", "Nb", "Nb", "Nb", "Nb", "Nb", "Nb", "Nb", "Nb", "Nb", "Nb", "Nb", "Nb", "Nb", "Nb", "Nb", "Nb"], "positions_A": [[-17.626, 3.75, 17.603], [-17.672, 5.561, 19.14], [-17.607, 5.63, 15.89], [-19.234, 6.48, 17.576], [-19.212, 8.299, 19.12], [-19.223, 8.354, 15.908], [-14.443, 3.708, 17.737], [-14.492, 5.55, 19.272], [-14.423, 5.517, 16.136], [-16.04, 6.468, 17.665], [-16.098, 8.298, 19.207], [-15.983, 8.318, 16.049], [-11.293, 3.678, 17.705], [-11.257, 5.507, 19.256], [-11.349, 5.457, 16.07], [-12.863, 6.433, 17.748], [-12.864, 8.273, 19.289], [-12.893, 8.225, 16.138], [-8.14, 3.708, 17.601], [-8.094, 5.531, 19.147], [-8.171, 5.521, 15.952], [-9.724, 6.413, 17.647], [-9.667, 8.251, 19.192], [-9.767, 8.211, 16.007], [-2.804, 4.904, 13.908], [-1.412, 2.5, 13.893], [-0.025, 0.072, 13.905], [-5.586, 4.202, 13.89], [-4.18, 1.805, 13.907], [-8.4, 3.674, 14.067], [-6.953, 1.161, 14.025], [-11.29, 3.133, 13.963], [-9.852, 0.685, 14.052], [-2.113, 0.915, 11.629], [-0.704, 3.965, 11.629], [-11.974, 1.525, 11.629], [-4.93, 0.305, 11.629], [-3.522, 3.355, 11.629], [-7.748, 5.185, 11.629], [-6.339, 2.745, 11.629], [-10.565, 4.575, 11.629], [-9.156, 2.135, 11.629], [-1.409, 2.44, 9.242], [0.0, 0.0, 9.242], [-11.27, 3.05, 9.242], [-4.226, 1.83, 9.242], [-2.817, 4.88, 9.242], [-7.043, 1.22, 9.242], [-5.635, 4.27, 9.242], [-9.861, 0.61, 9.242], [-8.452, 3.66, 9.242], [-0.704, 3.965, 7.0], [-11.974, 1.525, 7.0], [-10.565, 4.575, 7.0], [-3.522, 3.355, 7.0], [-2.113, 0.915, 7.0], [-6.339, 2.745, 7.0], [-4.93, 0.305, 7.0], [-9.156, 2.135, 7.0], [-7.748, 5.185, 7.0]]}, "structure_after_dft": {"cell_A": [[0.0, 5.49, 0.0], [-12.678, 0.0, 0.0], [0.0, 0.0, 26.289]], "symbols": ["W", "S", "S", "W", "S", "S", "W", "S", "S", "W", "S", "S", "W", "S", "S", "W", "S", "S", "W", "S", "S", "W", "S", "S", "Nb", "Nb", "Nb", "Nb", "Nb", "Nb", "Nb", "Nb", "Nb", "Nb", "Nb", "Nb", "Nb", "Nb", "Nb", "Nb", "Nb", "Nb", "Nb", "Nb", "Nb", "Nb", "Nb", "Nb", "Nb", "Nb", "Nb", "Nb", "Nb", "Nb", "Nb", "Nb", "Nb", "Nb", "Nb", "Nb"], "positions_A": [[-17.8, 3.677, 17.575], [-17.868, 5.492, 19.116], [-17.721, 5.614, 15.864], [-19.393, 6.42, 17.5], [-19.399, 8.22, 19.064], [-19.349, 8.315, 15.846], [-14.61, 3.617, 17.756], [-14.643, 5.466, 19.294], [-14.607, 5.404, 16.149], [-16.193, 6.383, 17.688], [-16.29, 8.23, 19.224], [-16.143, 8.226, 16.093], [-11.449, 3.581, 17.65], [-11.379, 5.42, 19.204], [-11.52, 5.384, 16.042], [-13.031, 6.343, 17.73], [-12.997, 8.183, 19.282], [-13.082, 8.135, 16.128], [-8.293, 3.637, 17.507], [-8.248, 5.449, 19.065], [-8.299, 5.471, 15.863], [-9.866, 6.339, 17.559], [-9.799, 8.164, 19.119], [-9.919, 8.155, 15.928], [-2.733, 4.946, 13.846], [-1.372, 2.532, 13.859], [-0.02, 0.099, 13.886], [-5.528, 4.154, 13.912], [-4.11, 1.801, 13.887], [-8.437, 3.647, 14.073], [-6.938, 1.114, 14.038], [-11.332, 3.147, 13.924], [-9.918, 0.698, 14.038], [-2.113, 0.915, 11.629], [-0.704, 3.965, 11.629], [-11.974, 1.525, 11.629], [-4.93, 0.305, 11.629], [-3.522, 3.355, 11.629], [-7.748, 5.185, 11.629], [-6.339, 2.745, 11.629], [-10.565, 4.575, 11.629], [-9.156, 2.135, 11.629], [-1.409, 2.44, 9.289], [0.0, 0.0, 9.289], [-11.27, 3.05, 9.289], [-4.226, 1.83, 9.289], [-2.817, 4.88, 9.289], [-7.043, 1.22, 9.289], [-5.635, 4.27, 9.289], [-9.861, 0.61, 9.289], [-8.452, 3.66, 9.289], [-0.704, 3.965, 7.069], [-11.974, 1.525, 7.069], [-10.565, 4.575, 7.069], [-3.522, 3.355, 7.069], [-2.113, 0.915, 7.069], [-6.339, 2.745, 7.069], [-4.93, 0.305, 7.069], [-9.156, 2.135, 7.069], [-7.748, 5.185, 7.069]]}}, {"contact_thickness": "5 planes", "contact_strains": [0.0237, -0.0159], "area_A2": 69.6, "weight": 0.5, "values": {"electron_barrier_eV": 0.795, "hole_barrier_eV": 1.272, "work_function_of_slab_underside_eV": 4.68, "vacuum_level_change_on_adding_sheet_eV": -0.153, "rigid_work_of_separation_J_per_m2": 1.905, "spacing_between_outer_planes_A": 2.037}, "largest_force_eV_per_A": 0.014, "structure_from_learned_potential": {"cell_A": [[0.0, 5.49, 0.0], [-12.678, 0.0, 0.0], [0.0, 0.0, 28.632]], "symbols": ["W", "S", "S", "W", "S", "S", "W", "S", "S", "W", "S", "S", "W", "S", "S", "W", "S", "S", "W", "S", "S", "W", "S", "S", "Nb", "Nb", "Nb", "Nb", "Nb", "Nb", "Nb", "Nb", "Nb", "Nb", "Nb", "Nb", "Nb", "Nb", "Nb", "Nb", "Nb", "Nb", "Nb", "Nb", "Nb", "Nb", "Nb", "Nb", "Nb", "Nb", "Nb", "Nb", "Nb", "Nb", "Nb", "Nb", "Nb", "Nb", "Nb", "Nb", "Nb", "Nb", "Nb", "Nb", "Nb", "Nb", "Nb", "Nb", "Nb"], "positions_A": [[-21.847, 5.567, 19.947], [-21.891, 7.377, 21.486], [-21.827, 7.446, 18.238], [-23.45, 8.3, 19.922], [-23.432, 10.117, 21.466], [-23.444, 10.174, 18.251], [-18.661, 5.527, 20.081], [-18.709, 7.368, 21.616], [-18.643, 7.334, 18.478], [-20.259, 8.282, 20.01], [-20.317, 10.115, 21.551], [-20.203, 10.133, 18.399], [-15.512, 5.498, 20.047], [-15.476, 7.328, 21.598], [-15.566, 7.28, 18.413], [-17.082, 8.252, 20.089], [-17.081, 10.092, 21.632], [-17.112, 10.045, 18.48], [-12.359, 5.526, 19.948], [-12.314, 7.351, 21.491], [-12.391, 7.344, 18.299], [-13.944, 8.236, 19.992], [-13.887, 10.073, 21.537], [-13.985, 10.034, 18.35], [-2.839, 4.958, 16.301], [-1.403, 2.509, 16.385], [0.052, 0.009, 16.399], [-5.642, 4.326, 16.233], [-4.252, 1.896, 16.245], [-8.411, 3.636, 16.248], [-7.034, 1.243, 16.246], [-11.184, 2.992, 16.353], [-9.816, 0.543, 16.226], [-2.113, 0.915, 13.981], [-0.704, 3.965, 13.981], [-11.974, 1.525, 13.981], [-4.93, 0.305, 13.981], [-3.522, 3.355, 13.981], [-7.748, 5.185, 13.981], [-6.339, 2.745, 13.981], [-10.565, 4.575, 13.981], [-9.156, 2.135, 13.981], [-1.409, 2.44, 11.612], [0.0, 0.0, 11.612], [-11.27, 3.05, 11.612], [-4.226, 1.83, 11.612], [-2.817, 4.88, 11.612], [-7.043, 1.22, 11.612], [-5.635, 4.27, 11.612], [-9.861, 0.61, 11.612], [-8.452, 3.66, 11.612], [-0.704, 3.965, 9.232], [-11.974, 1.525, 9.232], [-10.565, 4.575, 9.232], [-3.522, 3.355, 9.232], [-2.113, 0.915, 9.232], [-6.339, 2.745, 9.232], [-4.93, 0.305, 9.232], [-9.156, 2.135, 9.232], [-7.748, 5.185, 9.232], [0.0, 0.0, 7.0], [-11.27, 3.05, 7.0], [-9.861, 0.61, 7.0], [-2.817, 4.88, 7.0], [-1.409, 2.44, 7.0], [-5.635, 4.27, 7.0], [-4.226, 1.83, 7.0], [-8.452, 3.66, 7.0], [-7.043, 1.22, 7.0]]}, "structure_after_dft": {"cell_A": [[0.0, 5.49, 0.0], [-12.678, 0.0, 0.0], [0.0, 0.0, 28.632]], "symbols": ["W", "S", "S", "W", "S", "S", "W", "S", "S", "W", "S", "S", "W", "S", "S", "W", "S", "S", "W", "S", "S", "W", "S", "S", "Nb", "Nb", "Nb", "Nb", "Nb", "Nb", "Nb", "Nb", "Nb", "Nb", "Nb", "Nb", "Nb", "Nb", "Nb", "Nb", "Nb", "Nb", "Nb", "Nb", "Nb", "Nb", "Nb", "Nb", "Nb", "Nb", "Nb", "Nb", "Nb", "Nb", "Nb", "Nb", "Nb", "Nb", "Nb", "Nb", "Nb", "Nb", "Nb", "Nb", "Nb", "Nb", "Nb", "Nb", "Nb"], "positions_A": [[-22.005, 5.49, 19.905], [-22.082, 7.308, 21.446], [-21.933, 7.418, 18.195], [-23.608, 8.234, 19.829], [-23.612, 10.036, 21.39], [-23.562, 10.129, 18.175], [-18.826, 5.43, 20.082], [-18.856, 7.28, 21.621], [-18.825, 7.218, 18.474], [-20.406, 8.201, 20.018], [-20.5, 10.045, 21.557], [-20.352, 10.036, 18.413], [-15.659, 5.391, 19.974], [-15.593, 7.231, 21.528], [-15.731, 7.194, 18.363], [-17.245, 8.152, 20.053], [-17.209, 9.994, 21.604], [-17.296, 9.948, 18.454], [-12.51, 5.45, 19.833], [-12.465, 7.263, 21.392], [-12.512, 7.286, 18.188], [-14.081, 8.153, 19.884], [-14.012, 9.976, 21.446], [-14.13, 9.965, 18.246], [-2.885, 4.983, 16.267], [-1.462, 2.532, 16.38], [0.021, -0.023, 16.405], [-5.616, 4.348, 16.198], [-4.257, 1.922, 16.227], [-8.348, 3.606, 16.224], [-6.974, 1.269, 16.181], [-11.165, 2.931, 16.365], [-9.76, 0.477, 16.246], [-2.113, 0.915, 13.958], [-0.704, 3.965, 13.958], [-11.974, 1.525, 13.958], [-4.93, 0.305, 13.958], [-3.522, 3.355, 13.958], [-7.748, 5.185, 13.958], [-6.339, 2.745, 13.958], [-10.565, 4.575, 13.958], [-9.156, 2.135, 13.958], [-1.409, 2.44, 11.65], [0.0, 0.0, 11.65], [-11.27, 3.05, 11.65], [-4.226, 1.83, 11.65], [-2.817, 4.88, 11.65], [-7.043, 1.22, 11.65], [-5.635, 4.27, 11.65], [-9.861, 0.61, 11.65], [-8.452, 3.66, 11.65], [-0.704, 3.965, 9.306], [-11.974, 1.525, 9.306], [-10.565, 4.575, 9.306], [-3.522, 3.355, 9.306], [-2.113, 0.915, 9.306], [-6.339, 2.745, 9.306], [-4.93, 0.305, 9.306], [-9.156, 2.135, 9.306], [-7.748, 5.185, 9.306], [0.0, 0.0, 7.088], [-11.27, 3.05, 7.088], [-9.861, 0.61, 7.088], [-2.817, 4.88, 7.088], [-1.409, 2.44, 7.088], [-5.635, 4.27, 7.088], [-4.226, 1.83, 7.088], [-8.452, 3.66, 7.088], [-7.043, 1.22, 7.088]]}}], "notes_on_the_results": {"notes": ["the sheet is chemically bound, by over 1 J/m², so mixed states may lie in its gap, and the barriers only say where the free sheet's edges would lie"]}, "run_times": ["starting structure from the learned potential PET-MAD, 2 runs (60 to 69 atoms): 27 to 33 s each on 16 vCPUs (Intel Xeon).", "r²SCAN+rVV10 relaxation in our DFT code, 2 runs (60 to 69 atoms): 601 to 668 s each on 16 vCPUs (AMD EPYC, Intel Xeon).", "r²SCAN+rVV10 single point in our DFT code (60 atoms): 125 s on 16 vCPUs (AMD EPYC).", "r²SCAN+rVV10 single points on the whole and its two parts in our DFT code, 2 runs (60 to 69 atoms): 178 to 274 s each on 16 vCPUs (AMD EPYC, Intel Xeon).", "r²SCAN+rVV10 single point in our DFT code (69 atoms): 114 s on 60 vCPUs (AMD EPYC)."]}